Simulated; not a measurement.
{"formula": "RuPSe", "space_group": "P2_1/c", "property": "point defect", "of": {"defect": "Br on Se's site"}, "method": {"name": "r²SCAN supercell at one k-point, searched from several starting structures in PBEsol, corrected for its size, and set against HSE06's band edges", "program": "VASP 6.6.1, with our DFT code for the band edges and the permittivity, and pydefect 0.10.1 for the correction"}, "notes": ["Charges from +1 to −1 were calculated, in a supercell of 72 atoms whose images lie 11.2 Å apart. There, at one mean-value k-point, away from Γ, VASP relaxed eleven defect structures with PBEsol, and then, with r²SCAN, the best at each charge that the defect held. A relaxation stops, often at its first step in the second functional, once it is predicted to gain under 4 meV more in the first or 8 meV in the second, and that gain is counted. One that runs out of steps may have up to 50 meV left. The size correction (after Kumagai and Oba) uses a static permittivity of 26 to 27 by axis."], "caution": "Some of these results are doubtful; see the notes after them.", "values": {"host_band_gap_eV": 0.82, "stable_charges": [1, 0, -1], "transition_levels": [{"charges": "+1/0", "above_valence_band_eV": 0.49, "below_conduction_band_eV": 0.33}, {"charges": "0/-1", "above_valence_band_eV": 0.71, "below_conduction_band_eV": 0.11}], "formation_energy_with_fermi_level_at_valence_band_top_eV": {"+1": 1.4, "0": 1.89, "-1": 2.59}, "formation_energy_with_fermi_level_in_mid_gap_eV": 1.81, "growth_for_these_energies": {"favours_the_defect": "most", "chemical_potentials_from_elements_at_0_K_eV": {"Br": -1.08, "Se": -0.56}, "in_equilibrium_with": ["the phases into which the crystal would decompose, in its place", "Br₂ gas at 1000 K and 1 bar", "solid RuP₂ from the Materials Project", "solid RuSe₂ from the Materials Project", "solid RuP from the Materials Project"]}, "unpaired_electrons": {"+1": 0, "0": 1, "-1": 0}, "capture_of_a_carrier": {"charge_before": 0, "captures": "hole", "zero_phonon_line_eV": 0.49, "relaxation_energy_eV": 0.18, "mean_phonon_energy_meV": 31, "huang_rhys_factor": 6.0, "classical_barrier_to_nonradiative_capture_eV": 0.13, "emission_peak_if_radiative_eV": 0.31, "emission_width_at_300_K_eV": 0.24}}, "structure": {"cell": {"a": 5.937, "b": 5.948, "c": 6.016, "beta": 112.01}, "sites": [["Ru", "4e", 0.2355, 0.0098, 0.2102], ["P", "4e", 0.3553, 0.1282, 0.6203], ["Se", "4e", 0.1657, 0.6234, 0.308]], "relaxed_in": "r²SCAN", "starting_structure": "a calculated one from the Materials Project"}, "ground_state": {"method": "r²SCAN", "program": "our DFT code", "energy_above_hull_meV_per_atom": 157, "magnetic_order": "none"}, "notes_on_the_results": {"notes": ["Aligned by the mean electrostatic potential, HSE06's valence-band top lies 0.39 eV below r²SCAN's, and its conduction-band bottom 0.09 eV above r²SCAN's, whose gap is 0.34 eV with the supercell's settings. Unless it is said below, a deep level stays put while those edges move, so its depth changes by that edge's shift.", "At a charge of +1, it has 3 Ru at 2.46 Å and 1 P at 2.59 Å, where Se had 1 P at 2.40 Å and 3 Ru at 2.44 Å. At a charge of 0, with one unpaired electron and 63% of the atoms' spin on two Ru, it has 3 Ru at 2.48 to 2.52 Å and 1 P at 2.57 Å, where Se had 1 P at 2.40 Å and 3 Ru at 2.44 Å. At a charge of −1, it has 3 Ru at 2.51 to 2.57 Å and 1 P at 2.56 Å, where Se had 1 P at 2.40 Å and 3 Ru at 2.44 Å.", "These energies put the crystal 69 meV per atom above its competing phases of other formulas, so it is taken as level with them, which narrows the chemical potentials' range or fixes them.", "At a charge of 0 the defect can capture a hole from the valence-band top, which frees 0.49 eV. The atoms then move, by 1.7 amu^½ Å in mass-weighted distance, and give 0.18 eV to phonons, so the emission peaks at 0.31 eV. Of that relaxation, 0.02 eV is the correction for the cell's size, mostly for the ions' polarisation beyond it. The motion and its forces are only those within the cell. By the forces that set off that motion, the phonons' mean energy is 31 meV, and so the Huang–Rhys factor is 6.0. That makes the band 0.18 eV wide at half its height in the cold, and 0.24 eV at 300 K. The two states' parabolas cross 0.13 eV up, which is the classical barrier to capture without light. Any error in HSE06's gap passes into these energies. Stiff modes rule the phonons' mean energy, so the Huang–Rhys factor is a lower bound. In our tests in GaN, this method's emission peaks were 0.15 to 0.9 eV too low.", "Br₂ is taken as no richer than at 1000 K and 1 bar, and all else is at 0 K. No growth is in equilibrium with so unstable a crystal. Its own atoms' chemical potentials are on average 0.07 eV higher than those that are used, and one element's may be many times that, which would shift the formation energies, but not the levels.", "The level (0/−1) lies so near the conduction-band bottom that the charge −1 may not be stable. The charge 0 is stable by only 0.11 eV, which is within this method's error, so it may not be stable at all. Only the nearest neighbours are listed, so longer bonds may be left out.", "The remaining notes are on the crystal's structure and ground state.", "The crystal lies 157 meV per atom above another structure of this formula, one from our own calculations in space group P2_1/c too but with its atoms arranged differently.", "In r²SCAN, a gap as narrow as this crystal's is often half the real one, or less."], "on_the_method": {"known_error": "Twenty donors' levels were 0.15 eV from measured ones on average, but the seven deeper than 0.1 eV were 0.4 off and the worst 1.4; formation energies were 0.5 eV off for Schottky and Frenkel pairs, nearly all in halides, and a like calculation of neutral oxygen vacancies was 0.8 eV off."}}, "run_times": {"this_property": ["Our DFT code, r²SCAN single point (12 atoms, 48 k-points): 6 s on 4 vCPUs (Intel Xeon 6975P-C).", "Our DFT code, HSE06 single point with band energies (12 atoms, 80 k-points, bands at 3 k-points): 2.1 min on 16 vCPUs (AMD EPYC).", "Our DFT code, HSE06 single point (12 atoms, 80 k-points): 64 s on 16 vCPUs (AMD EPYC).", "Our DFT code, r²SCAN single point with band energies (12 atoms, 96 k-points, bands at 4 k-points): 13 s on 4 vCPUs (AMD EPYC).", "Our DFT code, r²SCAN DFPT Γ-point phonons, permittivity and Born charges with their ground state (12 atoms, 120 k-points, further k-points of its own for the field's response): 1.9 min on 16 vCPUs (AMD EPYC).", "pydefect, finite-size charge corrections, 12 runs: 2 to 3 s each on 4 vCPUs (AMD EPYC), summing to 28 s.", "Its runs, timed or not, include those on the perfect crystal, and any on an element, but not those behind its hull of competing phases."]}}